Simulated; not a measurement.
{"material": "P6₃/mcm Ti₅Si₃(10-10) on R-3c GaF₃(01-12)", "family": "metals on semiconductors and insulators", "design": {"substrate": "GaF3", "film": "Ti5Si3", "fit": 1}, "method": "One abrupt interface between two stoichiometric slabs in vacuum, at 0 K, with the film strained to the substrate. Indices are on the axes of each space group's standard setting. Each crystal was relaxed beforehand in r²SCAN+rVV10 in VASP. The learned potential PET-MAD ranked its faces and endings, and with D3 chose the arrangement, and but for magnetic metals and some other magnets set the film's thinning and inner displacements and each slab's far face, which DFT holds as they are. r²SCAN+rVV10 in our DFT code (PAW, 480 eV, dipole correction) relaxed up to 6 Å on each side of the interface, and the same atoms of each slab alone, for up to three pairs of endings. The values are those of the pair with the highest work of separation less the cost of its two cuts, which is the potential's less what the bare slabs gain in DFT. Band edges are those of the unstrained bulk crystals in HSE06, plus any spin–orbit shift from r²SCAN in VASP, lined up by the atoms' potentials in each slab's middle, and followed to the interface along any field there.", "check_against_measurements": {"summary": "The barriers were compared with published measurements on 249 pairs, whatever face was measured and with a pair's two barriers related by its measured gap, and were 0.45 eV off for electrons and 0.53 for holes (root mean square), with the largest misses on wide gaps. Their differences between two substrates under one metal beat predicting none, though for electrons only narrowly without the gaps of over 5 eV, but those between two metals on one substrate didn't: they were 0.44 eV off against 0.38, though 70% of those measured at 0.2 eV or more had the right sign. The works were compared with those of 62 pairs, mostly from liquid drops on ceramics or glass and then raised by 28% (the median by which the solid metals' calculated surface energies exceed their liquids' measured surface tensions), and were 0.76 J/m² too high on average, most of all on nitrides, SiC and diamond, and their differences were worse than predicting none (1.04 against 0.54 J/m²). The dipole is unchecked. Where two metals' barriers were calculated to differ by 0.65 eV or more, the measured difference was typically a third of that, so a ranking of metals is the calculation's, and may not hold in real contacts. The 25 electron barriers that were calculated at 0.6 eV or less, with 1.5 eV or more for holes, were 0.5 eV too low on average. About a fifth of the library was added after this comparison: most of its magnets, ordered alloys and semimetals, every crystal of over 24 atoms, and those with Pr, Nd or a noble gas. Eleven electron barriers with those metals, seven of them Cr's, were then 0.77 eV off, or 0.43 without Cr on BN, which was 2.2 eV too low. Three more were stopped unfinished.", "properties": {"electron barrier": {"bar": "missed, with an error in a change of substrate of 0.63 eV, against a bar of 0.40 and 1.31 for predicting no change", "least_change_taken_as_resolved": "0.65 eV"}, "hole barrier": {"bar": "missed, with an error in a change of substrate of 0.80 eV, against a bar of 0.40 and 1.71 for predicting no change", "least_change_taken_as_resolved": "0.8 eV"}}, "failed": {"a barrier's change between two metals on one substrate": "an error of 0.44 eV, against a bar of 0.40 and 0.38 for predicting no change", "work of separation": "an error in a change of 1.04 J/m², against a bar of 0.45 and 0.54 for predicting no change"}}, "known_limit": "Against measurements of liquid metals on crystals with a gap, this method's works of separation did worse than predicting no change. They are those of ideal, clean faces, and can be many times the measured ones, above all on diamond, SiC and nitrides. Our DFT code often warns that a k-mesh, which is shifted off Γ, lacks the crystal's symmetry. For 107 bulk crystals with that warning, the HSE06 gaps were within 0.1 eV of VASP's. Its effect on the slabs is untested.", "warnings": ["Nothing tests how far the two crystals would react in time, or whether this interface could be grown. Other faces, endings or oxygen contents can give very different values."], "caution": "Some of these results are doubtful; see the notes after them.", "substrate": {"formula": "GaF3", "space_group": "R-3c", "lattice_lengths_A": [4.829, 4.829, 13.186], "face": "(01-12)", "cells_in_the_ending": 1, "outer_planes_before_relaxing": "F, F₂ at 1.3 Å, Ga₂ at 1.8 Å, F₂ at 2.2 Å (the cut goes through a plane of F₂, and leaves it partly filled, with F)", "on_the_relaxed_bare_face": "each element's outermost atom lies at a depth of 0.0 Å for F and 1.6 Å for Ga", "hse06_gap_eV": 7.76, "r2scan_rvv10_gap_without_spin_orbit_coupling_eV": 6.19, "spin_orbit_coupling_included": true, "bare_ionisation_energy_eV": 13.28, "bare_electron_affinity_eV": 5.52}, "film": {"formula": "Ti5Si3", "space_group": "P6_3/mcm", "lattice_lengths_A": [7.44, 7.44, 5.104], "face": "(10-10)", "cells_in_the_ending": 1, "outer_planes_before_relaxing": "Ti₂, Ti₂ at 0.5 Å, Si₂ at 0.9 Å, Si₂ at 2.3 Å", "on_the_relaxed_bare_face": "each element's outermost atom lies at a depth of 0.0 Å for Ti and 0.6 Å for Si", "note": "The lattice lengths are the unstrained crystal's, and the bare levels the strained film's.", "bare_work_function_eV": 3.64}, "fit": "2 cells of Ti₅Si₃(10-10) on 3 of GaF₃(01-12), with [0001] along [01-1-1], in 75.4 Å² and 208 atoms; the film is strained by +2.0% and −2.6% in the plane and +0.8% along its normal", "values": {"electron_barrier_eV": 0.88, "hole_barrier_eV": 6.89, "work_of_separation_J_per_m2": 2.77, "shortest_distance_across_A": 1.98, "interface_dipole_eV": -2.75}, "standard_errors": {}, "definitions": {"electron_barrier_eV": "The substrate's conduction edge less the Fermi level.", "hole_barrier_eV": "The Fermi level less the substrate's valence edge.", "work_of_separation_J_per_m2": "The energy to part the interface into two relaxed slabs, with the film still strained.", "shortest_distance_across_A": "The shortest distance between an atom of the substrate and one of the film.", "interface_dipole_eV": "How far joining raises the film's levels against the substrate's, from where a common vacuum level puts them."}, "search": ["the learned potential PET-MAD, with D3's dispersion, relaxed 48 placings of 3 pairs of endings, and has a work of separation of 2.75 J/m² for this one", "GaF₃ ends, before relaxing and in one cell of its face, in F, F₂ at 1.3 Å, Ga₂ at 1.8 Å, F₂ at 2.2 Å (the cut goes through a plane of F₂, and leaves it partly filled, with F)", "Ti₅Si₃ ends, before relaxing and in one cell of its face, in Ti₂, Ti₂ at 0.5 Å, Si₂ at 0.9 Å, Si₂ at 2.3 Å"], "other_endings": ["in the same DFT with Ti₅Si₃ ending in Ti₂Si₂, Ti₂ at 1.6 Å, Ti₂ at 2.1 Å, Si₂ at 2.5 Å, which ranks 1.46 J/m² behind: electron barrier 1.05 eV, hole barrier 6.71 eV, dipole −2.56 eV and work of separation 1.33 J/m², with a bare work function of 4.01 eV for Ti₅Si₃ and Ti–F nearest across (its joined cell's furthest atom, of F, moved 2.69 Å; less sure, for a rearranged joined cell and the start of a reaction or of mixing)", "in the same DFT with Ti₅Si₃ ending in Si₂, Ti₂ at 0.4 Å, Ti₂ at 0.9 Å, Ti₂Si₂ at 2.5 Å, which ranks 1.69 J/m² behind: electron barrier 2.24 eV, hole barrier 5.52 eV, dipole −3.08 eV and work of separation 1.09 J/m², with a bare work function of 4.68 eV for Ti₅Si₃ and Si–F nearest across (its joined cell's furthest atom, of Ga, moved 1.50 Å; less sure, for a rearranged joined cell and the start of a reaction or of mixing)"], "bonding": "shortest distance across 1.98 Å (Ti–F, the film's atom first); contacts within 1.17 times their covalent radii and 0.7 Å of both atoms' shortest: Ti–F 21.2 per nm² at 1.98–2.27 Å, Ti–Ga 1.3 per nm² at 2.78 Å", "structure": {"cell_A": [[0.0, 5.205, 0.0], [-14.487, 0.0, 0.0], [0.0, 0.0, 48.0]], "symbols": "F F F Ga Ga F F F F F F Ga Ga F F F F F F Ga Ga F F F F F F Ga Ga F F F F F F Ga Ga F F F F F F Ga Ga F F F F F F Ga Ga F F F F F F Ga Ga F F F F F F Ga Ga F F F F F F Ga Ga F F F F F F Ga Ga F F F F F F Ga Ga F F F F F F Ga Ga F F F F F F Ga Ga F F F F F F Ga Ga F F F F F F Ga Ga F F F F F F Ga Ga F F F F F F Ga Ga F F F Ti Ti Si Si Ti Ti Ti Ti Si Si Si Si Ti Ti Ti Ti Ti Ti Si Si Ti Ti Ti Ti Si Si Si Si Ti Ti Ti Ti Ti Ti Si Si Ti Ti Ti Ti Si Si Si Si Ti Ti Ti Ti Ti Ti Si Si Ti Ti Ti Ti Si Si Si Si Ti Ti Ti Ti", "substrate_atoms": 144, "positions_from_the_learned_potential_A": [[-7.86, 4.51, 7.14], [-5.62, 0.24, 8.41], [-6.17, 2.79, 8.36], [-7.2, 4.38, 8.75], [-9.66, 1.75, 9.09], [-8.69, 3.29, 9.36], [-8.1, 0.81, 9.35], [-5.55, 1.61, 10.77], [-6.63, 4.22, 10.61], [-8.14, 2.46, 11.98], [-8.77, 5.07, 11.97], [-9.65, 1.45, 12.49], [-7.23, 4.06, 12.42], [-6.37, 0.45, 12.93], [-5.71, 3.06, 12.93], [-7.9, 3.87, 14.22], [-9.0, 1.27, 14.22], [-5.71, 4.69, 15.5], [-6.37, 2.08, 15.5], [-7.24, 3.69, 15.99], [-9.66, 1.09, 15.99], [-8.78, 2.69, 16.47], [-8.12, 0.09, 16.47], [-5.49, 0.91, 17.75], [-6.59, 3.51, 17.75], [-8.12, 1.72, 19.04], [-8.78, 4.32, 19.04], [-9.66, 0.72, 19.52], [-7.24, 3.33, 19.52], [-6.37, 4.93, 20.0], [-5.71, 2.33, 20.0], [-7.9, 3.15, 21.28], [-9.0, 0.54, 21.28], [-5.71, 3.96, 22.57], [-6.37, 1.36, 22.57], [-7.25, 2.96, 23.0], [-9.65, 0.36, 23.0], [-8.73, 1.93, 23.59], [-8.14, 4.53, 23.6], [-5.49, 0.08, 24.78], [-6.39, 2.82, 24.72], [-7.66, 1.04, 26.16], [-8.8, 3.42, 26.24], [-9.16, 5.2, 26.35], [-7.58, 2.49, 27.56], [-6.19, 3.72, 27.08], [-5.28, 0.76, 28.68], [-8.2, 4.82, 28.28], [-3.03, 4.51, 7.14], [-0.79, 0.24, 8.41], [-1.34, 2.79, 8.36], [-2.37, 4.38, 8.75], [-4.83, 1.75, 9.09], [-3.86, 3.29, 9.36], [-3.27, 0.81, 9.35], [-0.72, 1.61, 10.77], [-1.8, 4.22, 10.61], [-3.31, 2.46, 11.98], [-3.94, 5.07, 11.97], [-4.82, 1.45, 12.49], [-2.4, 4.06, 12.42], [-1.54, 0.45, 12.93], [-0.88, 3.06, 12.93], [-3.07, 3.87, 14.22], [-4.17, 1.27, 14.22], [-0.88, 4.69, 15.5], [-1.54, 2.08, 15.5], [-2.41, 3.69, 15.99], [-4.83, 1.09, 15.99], [-3.95, 2.69, 16.47], [-3.29, 0.09, 16.47], [-0.66, 0.91, 17.75], [-1.76, 3.51, 17.75], [-3.29, 1.72, 19.04], [-3.95, 4.32, 19.04], [-4.83, 0.72, 19.52], [-2.41, 3.33, 19.52], [-1.54, 4.93, 20.0], [-0.88, 2.33, 20.0], [-3.07, 3.15, 21.28], [-4.17, 0.54, 21.28], [-0.88, 3.96, 22.57], [-1.54, 1.36, 22.57], [-2.41, 2.96, 23.02], [-4.84, 0.38, 22.98], [-3.96, 1.95, 23.51], [-3.38, 4.51, 23.58], [-0.76, 0.29, 24.85], [-1.89, 2.78, 24.84], [-3.47, 4.43, 26.3], [-4.29, 2.09, 26.13], [-5.02, 3.72, 25.63], [-2.43, 2.55, 26.74], [-0.62, 4.43, 28.01], [-0.04, 1.41, 27.55], [-3.89, 3.43, 28.67], [-12.69, 4.51, 7.14], [-10.45, 0.24, 8.41], [-11.0, 2.79, 8.36], [-12.03, 4.38, 8.75], [-0.0, 1.75, 9.09], [-13.51, 3.29, 9.36], [-12.93, 0.81, 9.35], [-10.38, 1.61, 10.77], [-11.46, 4.22, 10.61], [-12.97, 2.46, 11.98], [-13.6, 5.07, 11.97], [-14.48, 1.45, 12.49], [-12.06, 4.06, 12.42], [-11.19, 0.45, 12.93], [-10.54, 3.06, 12.93], [-12.73, 3.87, 14.22], [-13.83, 1.27, 14.22], [-10.54, 4.69, 15.5], [-11.19, 2.08, 15.5], [-12.07, 3.69, 15.99], [0.0, 1.09, 15.99], [-13.61, 2.69, 16.47], [-12.95, 0.09, 16.47], [-10.32, 0.91, 17.75], [-11.42, 3.51, 17.75], [-12.95, 1.72, 19.04], [-13.61, 4.32, 19.04], [0.0, 0.72, 19.52], [-12.07, 3.33, 19.52], [-11.19, 4.93, 20.0], [-10.54, 2.33, 20.0], [-12.73, 3.15, 21.28], [-13.83, 0.54, 21.28], [-10.54, 3.96, 22.57], [-11.19, 1.36, 22.57], [-12.09, 2.96, 23.05], [-0.0, 0.37, 22.99], [-13.61, 1.93, 23.56], [-13.01, 4.55, 23.55], [-10.19, 0.19, 24.85], [-11.47, 2.82, 24.84], [-12.66, 0.63, 25.97], [-13.93, 3.43, 25.94], [-14.29, 5.15, 26.37], [-12.19, 2.52, 26.69], [-10.6, 3.66, 28.66], [-10.2, 1.0, 27.36], [-12.49, 0.39, 28.59], [-13.51, 3.36, 40.73], [-9.87, 0.76, 40.73], [-10.92, 3.37, 40.86], [-12.46, 0.76, 40.86], [-9.0, 3.36, 39.25], [-14.38, 0.76, 39.25], [-11.69, 4.66, 38.7], [-11.69, 2.06, 38.7], [-9.47, 0.76, 38.29], [-13.91, 3.36, 38.29], [-10.27, 3.37, 36.92], [-13.11, 0.76, 36.92], [-8.07, 4.67, 36.51], [-8.07, 2.06, 36.51], [-10.77, 0.77, 36.01], [-12.62, 3.36, 36.01], [-9.95, 3.35, 34.39], [-13.44, 0.78, 34.35], [-0.07, 3.38, 34.37], [-8.84, 0.74, 34.41], [-12.62, 3.38, 32.77], [-10.81, 0.73, 32.86], [-0.78, 4.65, 32.16], [-0.83, 2.05, 32.22], [-13.08, 0.86, 31.79], [-10.31, 3.26, 31.87], [-13.85, 3.23, 30.44], [-9.56, 0.89, 30.61], [-11.67, 4.64, 30.14], [-11.67, 2.05, 29.74], [-14.36, 0.68, 29.52], [-8.92, 3.39, 29.74], [-6.27, 3.36, 40.73], [-2.63, 0.76, 40.73], [-3.68, 3.37, 40.86], [-5.22, 0.76, 40.86], [-1.76, 3.36, 39.25], [-7.14, 0.76, 39.25], [-4.45, 4.66, 38.7], [-4.45, 2.06, 38.7], [-2.23, 0.76, 38.29], [-6.67, 3.36, 38.29], [-3.03, 3.37, 36.92], [-5.87, 0.76, 36.92], [-0.82, 4.67, 36.51], [-0.83, 2.06, 36.51], [-3.52, 0.77, 36.01], [-5.37, 3.36, 36.01], [-2.68, 3.35, 34.38], [-6.21, 0.78, 34.41], [-7.31, 3.4, 34.4], [-1.57, 0.74, 34.36], [-5.31, 3.38, 32.86], [-3.52, 0.76, 32.76], [-8.1, 4.68, 32.25], [-8.07, 2.08, 32.33], [-5.86, 0.78, 31.92], [-3.02, 3.37, 31.84], [-6.59, 3.35, 30.63], [-2.26, 0.78, 30.42], [-4.47, 4.68, 30.15], [-4.47, 2.07, 30.12], [-7.17, 0.82, 29.7], [-1.81, 3.32, 29.49]], "relaxed_positions_A": [[-7.86, 4.51, 7.14], [-5.62, 0.24, 8.41], [-6.17, 2.79, 8.36], [-7.2, 4.38, 8.75], [-9.66, 1.75, 9.09], [-8.69, 3.29, 9.36], [-8.1, 0.81, 9.35], [-5.55, 1.61, 10.77], [-6.63, 4.22, 10.61], [-8.14, 2.46, 11.98], [-8.77, 5.07, 11.97], [-9.65, 1.45, 12.49], [-7.23, 4.06, 12.42], [-6.37, 0.45, 12.93], [-5.71, 3.06, 12.93], [-7.9, 3.87, 14.22], [-9.0, 1.27, 14.22], [-5.71, 4.69, 15.5], [-6.37, 2.08, 15.5], [-7.24, 3.69, 15.99], [-9.66, 1.09, 15.99], [-8.78, 2.69, 16.47], [-8.12, 0.09, 16.47], [-5.49, 0.91, 17.75], [-6.59, 3.51, 17.75], [-8.12, 1.72, 19.04], [-8.78, 4.32, 19.04], [-9.66, 0.72, 19.52], [-7.24, 3.33, 19.52], [-6.37, 4.93, 20.0], [-5.71, 2.33, 20.0], [-7.9, 3.15, 21.28], [-9.0, 0.54, 21.28], [-5.71, 3.96, 22.57], [-6.37, 1.36, 22.57], [-7.24, 2.96, 23.04], [-9.67, 0.36, 23.04], [-8.72, 1.93, 23.56], [-8.13, 4.55, 23.54], [-5.55, 0.1, 24.74], [-6.41, 2.9, 24.76], [-7.68, 1.11, 26.26], [-8.79, 3.5, 26.43], [-9.14, 5.26, 26.51], [-7.59, 2.54, 27.75], [-6.21, 3.83, 27.18], [-5.12, 0.98, 28.86], [-8.15, 4.91, 28.49], [-3.03, 4.51, 7.14], [-0.79, 0.24, 8.41], [-1.34, 2.79, 8.36], [-2.37, 4.38, 8.75], [-4.83, 1.75, 9.09], [-3.86, 3.29, 9.36], [-3.27, 0.81, 9.35], [-0.72, 1.61, 10.77], [-1.8, 4.22, 10.61], [-3.31, 2.46, 11.98], [-3.94, 5.07, 11.97], [-4.82, 1.45, 12.49], [-2.4, 4.06, 12.42], [-1.54, 0.45, 12.93], [-0.88, 3.06, 12.93], [-3.07, 3.87, 14.22], [-4.17, 1.27, 14.22], [-0.88, 4.69, 15.5], [-1.54, 2.08, 15.5], [-2.41, 3.69, 15.99], [-4.83, 1.09, 15.99], [-3.95, 2.69, 16.47], [-3.29, 0.09, 16.47], [-0.66, 0.91, 17.75], [-1.76, 3.51, 17.75], [-3.29, 1.72, 19.04], [-3.95, 4.32, 19.04], [-4.83, 0.72, 19.52], [-2.41, 3.33, 19.52], [-1.54, 4.93, 20.0], [-0.88, 2.33, 20.0], [-3.07, 3.15, 21.28], [-4.17, 0.54, 21.28], [-0.88, 3.96, 22.57], [-1.54, 1.36, 22.57], [-2.4, 2.96, 23.05], [-4.85, 0.37, 23.01], [-3.99, 1.96, 23.48], [-3.37, 4.54, 23.54], [-0.76, 0.22, 24.85], [-1.99, 2.74, 24.83], [-3.59, 4.7, 26.31], [-4.38, 2.16, 26.17], [-5.05, 3.82, 25.75], [-2.49, 1.56, 26.52], [-1.14, 4.02, 27.9], [-0.06, 1.03, 28.05], [-3.57, 3.59, 28.84], [-12.69, 4.51, 7.14], [-10.45, 0.24, 8.41], [-11.0, 2.79, 8.36], [-12.03, 4.38, 8.75], [-0.0, 1.75, 9.09], [-13.51, 3.29, 9.36], [-12.93, 0.81, 9.35], [-10.38, 1.61, 10.77], [-11.46, 4.22, 10.61], [-12.97, 2.46, 11.98], [-13.6, 5.07, 11.97], [-14.48, 1.45, 12.49], [-12.06, 4.06, 12.42], [-11.19, 0.45, 12.93], [-10.54, 3.06, 12.93], [-12.73, 3.87, 14.22], [-13.83, 1.27, 14.22], [-10.54, 4.69, 15.5], [-11.19, 2.08, 15.5], [-12.07, 3.69, 15.99], [0.0, 1.09, 15.99], [-13.61, 2.69, 16.47], [-12.95, 0.09, 16.47], [-10.32, 0.91, 17.75], [-11.42, 3.51, 17.75], [-12.95, 1.72, 19.04], [-13.61, 4.32, 19.04], [0.0, 0.72, 19.52], [-12.07, 3.33, 19.52], [-11.19, 4.93, 20.0], [-10.54, 2.33, 20.0], [-12.73, 3.15, 21.28], [-13.83, 0.54, 21.28], [-10.54, 3.96, 22.57], [-11.19, 1.36, 22.57], [-12.09, 2.96, 23.07], [-0.01, 0.36, 23.06], [-13.63, 1.95, 23.52], [-12.98, 4.57, 23.53], [-10.09, 0.17, 24.9], [-11.45, 2.76, 24.78], [-12.96, 0.61, 26.18], [-14.09, 3.34, 25.99], [-14.56, 5.0, 26.58], [-12.21, 2.61, 26.71], [-10.61, 3.71, 28.97], [-10.21, 1.05, 27.47], [-12.24, 0.94, 28.99], [-13.33, 3.62, 41.1], [-9.69, 1.02, 41.1], [-10.75, 3.63, 41.23], [-12.28, 1.02, 41.23], [-8.82, 3.62, 39.62], [-14.2, 1.02, 39.62], [-11.51, 4.92, 39.07], [-11.51, 2.32, 39.07], [-9.29, 1.02, 38.66], [-13.73, 3.62, 38.66], [-10.1, 3.63, 37.29], [-12.93, 1.02, 37.29], [-7.89, 4.92, 36.88], [-7.89, 2.32, 36.88], [-10.59, 1.02, 36.38], [-12.44, 3.62, 36.39], [-9.75, 3.61, 34.76], [-13.29, 1.03, 34.74], [0.1, 3.63, 34.74], [-8.64, 0.99, 34.76], [-12.45, 3.64, 33.14], [-10.61, 1.01, 33.22], [-0.66, 4.93, 32.55], [-0.65, 2.33, 32.57], [-12.9, 1.05, 32.23], [-10.12, 3.57, 32.25], [-13.71, 3.62, 30.78], [-9.35, 1.13, 30.94], [-11.48, 4.94, 30.45], [-11.51, 2.34, 30.36], [-14.08, 1.03, 29.97], [-8.86, 3.7, 30.06], [-6.09, 3.62, 41.1], [-2.45, 1.02, 41.1], [-3.5, 3.63, 41.23], [-5.04, 1.02, 41.23], [-1.58, 3.62, 39.62], [-6.96, 1.02, 39.62], [-4.27, 4.92, 39.07], [-4.27, 2.32, 39.07], [-2.05, 1.02, 38.66], [-6.49, 3.62, 38.66], [-2.85, 3.63, 37.29], [-5.69, 1.02, 37.29], [-0.65, 4.92, 36.88], [-0.65, 2.32, 36.88], [-3.34, 1.02, 36.38], [-5.19, 3.62, 36.39], [-2.52, 3.62, 34.71], [-6.01, 1.03, 34.72], [-7.12, 3.65, 34.75], [-1.42, 1.02, 34.73], [-5.17, 3.63, 33.16], [-3.34, 1.02, 33.11], [-7.89, 4.93, 32.57], [-7.87, 2.33, 32.65], [-5.66, 1.03, 32.17], [-2.87, 3.62, 32.14], [-6.43, 3.57, 30.88], [-2.08, 1.03, 30.76], [-4.29, 4.91, 30.32], [-4.27, 2.31, 30.3], [-6.97, 0.97, 29.97], [-1.68, 3.67, 29.84]], "largest_force_eV_per_A": 0.072}, "notes_on_the_results": {"warnings": ["GaF₃'s bare levels, and so the dipole, are those of its partly filled plane, and may be far from a real surface's. So may the line-up, where the crystals hardly bond.", "The joined cell has rearranged, moving an atom of F in GaF₃ by 2.1 Å, and another search could end elsewhere.", "The crystals have begun to react or mix, and the values include that. These atoms have lost at least half of their shortest bonds to their own crystal, and are bonded to the other: 6 F of GaF₃ (from Ga to Ti).", "The calculated cell of GaF₃ differs in shape from its measured one by over 5%, so the fit and the strains may not be the real crystal's."]}, "run_times": ["structure search with the learned potential PET-MAD and D3 (208 atoms): 841 s on 16 vCPUs (Intel Xeon).", "r²SCAN+rVV10 potentials and edges of a bulk crystal in our DFT code (8 atoms): 7 s on 16 vCPUs (AMD EPYC).", "HSE06 band edges of a bulk crystal in our DFT code (8 atoms): 15 s on 16 vCPUs (Intel Xeon).", "r²SCAN+rVV10 relaxation of a slab in our DFT code, 7 runs (64 to 208 atoms): 61 to 2,665 s each on 16 vCPUs (Intel Xeon).", "r²SCAN+rVV10 single point of a slab in our DFT code, 7 runs (64 to 208 atoms): 27 to 755 s each on 16 vCPUs (Intel Xeon)."]}